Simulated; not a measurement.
{"formula": "C14H15N3O4S", "space_group": "P-1", "property": "orbital make-up of the electronic states", "method": {"name": "r²SCAN+rVV10, with Löwdin's projections of the states", "program": "our DFT code", "known_error": "In our tests on 61 crystals, our DFT code and VASP agreed within 0.05 eV on a centre and 1 point on a share nine times in ten, but another choice of orbitals often changes a share by 10 to 60% of itself, and typically moves a centre by 0.1 eV, or by 0.3 for an early metal's d and 0.7 for a metal's p."}, "notes": ["Our DFT code projects the states on free atoms' orbitals, made orthogonal by Löwdin's method, and our own script averages over energy, so counts and shares are approximate.", "A shell's centre is the mean energy of the middle 80% of its filled states, over all its element's atoms, and its marks are the means around their 10% and 90% points. Its count includes its share of the bonds, so a formally empty shell has one too.", "Energies are from the valence-band top, and states are counted down to −12 eV. A shell may have gaps between its marks, so its centre is a mean and needn't be a level. Weight in a distant band can pull a mark far out, and the centre too.", "The shares of the highest filled and the lowest empty state are means over any states that are degenerate with them. Those within 0.3 eV can differ, since a flatter band nearby can outweigh that state.", "The rest of the states lies in shells that aren't named, such as most elements' outer s, or in no orbital, as between the atoms."], "caution": "Some of these results are doubtful; see the notes after them.", "values": {"filled_shells": {"C 2p": {"electrons_per_atom": 2.7, "centre_eV": -5.26, "lower_mark_eV": -9.3, "upper_mark_eV": -1.8}, "H 1s": {"electrons_per_atom": 0.7, "centre_eV": -5.76, "lower_mark_eV": -10.2, "upper_mark_eV": -3.0}, "O 2p": {"electrons_per_atom": 4.4, "centre_eV": -4.11, "lower_mark_eV": -8.8, "upper_mark_eV": -1.6}, "N 2p": {"electrons_per_atom": 3.0, "centre_eV": -6.59, "lower_mark_eV": -10.2, "upper_mark_eV": -1.2}, "S 3p": {"electrons_per_atom": 4.4, "centre_eV": -1.12, "lower_mark_eV": -4.8, "upper_mark_eV": 0.0}}, "shares_within_0.3_eV_of_the_valence_band_top_percent": {"S 3p": 66, "C 2p": 17, "N 2p": 10, "O 2p": 4, "H 1s": 1, "the rest": 2}, "shares_within_0.3_eV_of_the_conduction_band_bottom_percent": {"O 2p": 42, "C 2p": 29, "N 2p": 26, "the rest": 3}, "shares_of_the_highest_filled_state_percent": {"S 3p": 87, "C 2p": 6, "N 2p": 4, "O 2p": 1, "H 1s": 1, "the rest": 2}, "shares_of_the_lowest_empty_state_percent": {"O 2p": 41, "C 2p": 31, "N 2p": 25, "the rest": 3}}, "structure": {"cell": {"a": 7.323, "b": 8.962, "c": 11.201, "alpha": 73.97, "beta": 75.17, "gamma": 83.31}, "sites": [["C", "2i", 0.0628, 0.1253, 0.1003], ["C", "2i", 0.115, 0.2507, -0.0036], ["C", "2i", 0.1417, 0.9758, 0.1037], ["C", "2i", 0.2503, 0.1977, 0.4247], ["C", "2i", 0.2534, 0.2281, 0.8912], ["C", "2i", 0.2676, 0.7014, 0.4993], ["C", "2i", 0.2777, 0.9539, 0.9975], ["C", "2i", 0.289, 0.3012, 0.5896], ["C", "2i", 0.319, 0.371, 0.7834], ["C", "2i", 0.3337, 0.0792, 0.8925], ["C", "2i", 0.368, 0.5636, 0.2054], ["C", "2i", 0.3764, 0.119, 0.3287], ["C", "2i", 0.3904, 0.6651, 0.3811], ["C", "2i", 0.4173, 0.3354, 0.658], ["H", "2i", 0.0465, 0.3638, -0.0023], ["H", "2i", 0.0924, 0.8804, 0.1856], ["H", "2i", 0.1344, 0.6445, 0.525], ["H", "2i", 0.1437, 0.122, 0.4934], ["H", "2i", 0.1451, 0.6323, 0.333], ["H", "2i", 0.1796, 0.304, 0.3786], ["H", "2i", 0.1941, 0.4481, 0.7712], ["H", "2i", 0.2361, 0.8267, 0.4835], ["H", "2i", 0.29, 0.0785, 0.2786], ["H", "2i", 0.3389, 0.838, 0.996], ["H", "2i", 0.3358, 0.6666, 0.5787], ["H", "2i", 0.3871, 0.4959, 0.9021], ["H", "2i", 0.4407, 0.0606, 0.8104], ["H", "2i", 0.4554, 0.0194, 0.3766], ["H", "2i", 0.4768, 0.1992, 0.2583], ["O", "2i", 0.1172, 0.9545, 0.6938], ["O", "2i", 0.1173, 0.3268, 0.6192], ["O", "2i", 0.1703, 0.7204, 0.8033], ["O", "2i", 0.3725, 0.2374, 0.4935], ["N", "2i", 0.0848, 0.8479, 0.7915], ["N", "2i", 0.2891, 0.627, 0.306], ["N", "2i", 0.4443, 0.4534, 0.8242], ["S", "2i", 0.2304, 0.5041, 0.1302]], "relaxed_in": "r²SCAN+rVV10", "starting_structure": "a measured one from the Crystallography Open Database"}, "ground_state": {"method": "r²SCAN+rVV10", "program": "our DFT code", "energy_above_hull_meV_per_atom": 277, "magnetic_order": "none"}, "notes_on_the_results": {"notes": ["What a shell has below the lowest energy that is counted, as in the 2s bands of N, O and F, is left out, so its count can be short. That limit may run through a band here, so the marks and centres of H 1s and N 2p may depend on it.", "The remaining notes are on the crystal's structure and ground state.", "Its volume ends 6% smaller than in the measured structure from which it began. The calculation leaves out thermal and zero-point expansion.", "In our tests on crystals of molecules, so narrow a gap in r²SCAN+rVV10 was typically 25 to 40% narrower than HSE06's, which may itself be too narrow."]}, "run_times": {"this_property": ["Our DFT code, r²SCAN+rVV10 single point with density of states (74 atoms, 36 k-points, 336-point k-mesh for the density of states): 3.5 min on 16 vCPUs (AMD EPYC)."]}}